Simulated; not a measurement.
{"series": "Ti adatoms at steps of Cu", "what_changes": "the step", "about": "These values are gathered from the members' own records, and the series may have further members that aren't given here. A pair of members is compared in the methods that have both. The methods disagree on it if two put it in opposite orders, each by more than any stated margin, and it's otherwise too close to tell if one is within that margin. Signs are counted likewise. A percentage is null where the mean size is within the margin. Agreement between methods doesn't show that they're right.", "quantities": [{"quantity": "barrier for hopping along the step's foot, in eV", "methods_and_checks": ["Plane-wave PAW in the DFT code. Sites and paths were searched on a learned potential that was corrected to each member's first method, and were converged in every semilocal one, while any hybrid's values are single points. The steps lie only four to six rows apart, and wider terraces weren't tried. That, the slab's thinness and its k-mesh can each move a small value by a large part of itself. A barrier for hopping is the highest saddle on the lowest route that was found from the adatom's lowest site to a copy of it, less that site's energy. Against 5 measured barriers along steps, r²SCAN+rVV10's median error is 35% (0.27 eV), and against 10 measured Ehrlich–Schwoebel barriers it is 0.15 eV (120% of their mean size), with 0.68 eV the worst. PBEsol's are 39% and 136%, and RPBE's 30% and 98%. Always guessing the median measured value would err by 18% and 0.05 eV (44%), so both miss our marks. It was noticed afterwards that one measured descent probably counts from a trap at the step's brink. Counted so, r²SCAN+rVV10's median error falls to 0.10 eV (85%), which still misses. Real steps have kinks, at which descent can be easier."], "members": [{"member": "a B step (with a triangular microfacet) of Cu(111)", "r²SCAN+rVV10": 0.245, "PBEsol": 0.219, "RPBE": 0.21}, {"member": "a close-packed step of Cu(100)", "r²SCAN+rVV10": 0.242, "PBEsol": 0.314, "RPBE": 0.254}, {"member": "an A step (with a square microfacet) of Cu(111)", "note": "Its own record lists a doubt, and the adatom is only metastable on the surface.", "r²SCAN+rVV10": 0.143, "PBEsol": 0.237, "RPBE": 0.197}], "agreement": {"margin": 0.02, "all methods": {"on_each_member's_sign": {"agree": 3, "disagree": 0}, "on_each_pair's_order": {"agree": 1, "disagree": 0, "too_close_to_tell": 2}}, "PBEsol against r²SCAN+rVV10": {"on_each_member's_sign": {"agree": 3, "disagree": 0}, "on_each_pair's_order": {"agree": 1, "disagree": 0, "too_close_to_tell": 2}, "mean_difference": 0.0467, "mean_absolute_difference_as_percent_of_the_mean_size": 30.5, "mean_absolute_difference_in_changes_between_members_as_percent_of_their_mean_size": 117.6}, "RPBE against r²SCAN+rVV10": {"on_each_member's_sign": {"agree": 3, "disagree": 0}, "on_each_pair's_order": {"agree": 1, "disagree": 0, "too_close_to_tell": 2}, "mean_difference": 0.0103, "mean_absolute_difference_as_percent_of_the_mean_size": 16.0, "mean_absolute_difference_in_changes_between_members_as_percent_of_their_mean_size": 87.3}}}, {"quantity": "Ehrlich–Schwoebel barrier, by a hop, in eV", "methods_and_checks": ["Plane-wave PAW in the DFT code. Sites and paths were searched on a learned potential that was corrected to each member's first method, and were converged in every semilocal one, while any hybrid's values are single points. The steps lie only four to six rows apart, and wider terraces weren't tried. That, the slab's thinness and its k-mesh can each move a small value by a large part of itself. An Ehrlich–Schwoebel barrier is the descent's saddle less that of the terrace's hop. Against 5 measured barriers along steps, r²SCAN+rVV10's median error is 35% (0.27 eV), and against 10 measured Ehrlich–Schwoebel barriers it is 0.15 eV (120% of their mean size), with 0.68 eV the worst. PBEsol's are 39% and 136%, and RPBE's 30% and 98%. Always guessing the median measured value would err by 18% and 0.05 eV (44%), so both miss our marks. It was noticed afterwards that one measured descent probably counts from a trap at the step's brink. Counted so, r²SCAN+rVV10's median error falls to 0.10 eV (85%), which still misses. Real steps have kinks, at which descent can be easier."], "members": [{"member": "a B step (with a triangular microfacet) of Cu(111)", "r²SCAN+rVV10": 0.772, "PBEsol": 0.868, "RPBE": 0.709}, {"member": "a close-packed step of Cu(100)", "r²SCAN+rVV10": 0.68, "PBEsol": 0.773, "RPBE": 0.605}, {"member": "an A step (with a square microfacet) of Cu(111)", "note": "Its own record lists a doubt, and the adatom is only metastable on the surface.", "r²SCAN+rVV10": 0.845, "PBEsol": 0.947, "RPBE": 0.772}], "agreement": {"margin": 0.02, "all methods": {"on_each_member's_sign": {"agree": 3, "disagree": 0}, "on_each_pair's_order": {"agree": 3, "disagree": 0}}, "PBEsol against r²SCAN+rVV10": {"on_each_member's_sign": {"agree": 3, "disagree": 0}, "on_each_pair's_order": {"agree": 3, "disagree": 0}, "mean_difference": 0.097, "mean_absolute_difference_as_percent_of_the_mean_size": 12.7, "mean_absolute_difference_in_changes_between_members_as_percent_of_their_mean_size": 5.5}, "RPBE against r²SCAN+rVV10": {"on_each_member's_sign": {"agree": 3, "disagree": 0}, "on_each_pair's_order": {"agree": 3, "disagree": 0}, "mean_difference": -0.0703, "mean_absolute_difference_as_percent_of_the_mean_size": 9.2, "mean_absolute_difference_in_changes_between_members_as_percent_of_their_mean_size": 7.3}}}, {"quantity": "Ehrlich–Schwoebel barrier, by exchange, in eV", "methods_and_checks": ["Plane-wave PAW in the DFT code. Sites and paths were searched on a learned potential that was corrected to each member's first method, and were converged in every semilocal one, while any hybrid's values are single points. The steps lie only four to six rows apart, and wider terraces weren't tried. That, the slab's thinness and its k-mesh can each move a small value by a large part of itself. An Ehrlich–Schwoebel barrier is the descent's saddle less that of the terrace's hop. Against 5 measured barriers along steps, r²SCAN+rVV10's median error is 35% (0.27 eV), and against 10 measured Ehrlich–Schwoebel barriers it is 0.15 eV (120% of their mean size), with 0.68 eV the worst. PBEsol's are 39% and 136%, and RPBE's 30% and 98%. Always guessing the median measured value would err by 18% and 0.05 eV (44%), so both miss our marks. It was noticed afterwards that one measured descent probably counts from a trap at the step's brink. Counted so, r²SCAN+rVV10's median error falls to 0.10 eV (85%), which still misses. Real steps have kinks, at which descent can be easier."], "members": [{"member": "a B step (with a triangular microfacet) of Cu(111)", "r²SCAN+rVV10": 0.192, "PBEsol": 0.056, "RPBE": 0.057}, {"member": "a close-packed step of Cu(100)", "r²SCAN+rVV10": 0.209, "PBEsol": -0.027, "RPBE": -0.033}, {"member": "an A step (with a square microfacet) of Cu(111)", "note": "Its own record lists a doubt, and the adatom is only metastable on the surface.", "r²SCAN+rVV10": 0.476, "PBEsol": 0.28, "RPBE": 0.238}], "agreement": {"margin": 0.02, "all methods": {"on_each_member's_sign": {"agree": 2, "disagree": 1}, "on_each_pair's_order": {"agree": 2, "disagree": 0, "too_close_to_tell": 1}}, "PBEsol against r²SCAN+rVV10": {"on_each_member's_sign": {"agree": 2, "disagree": 1}, "on_each_pair's_order": {"agree": 2, "disagree": 0, "too_close_to_tell": 1}, "mean_difference": -0.189, "mean_absolute_difference_as_percent_of_the_mean_size": 64.8, "mean_absolute_difference_in_changes_between_members_as_percent_of_their_mean_size": 35.2}, "RPBE against r²SCAN+rVV10": {"on_each_member's_sign": {"agree": 2, "disagree": 1}, "on_each_pair's_order": {"agree": 2, "disagree": 0, "too_close_to_tell": 1}, "mean_difference": -0.205, "mean_absolute_difference_as_percent_of_the_mean_size": 70.1, "mean_absolute_difference_in_changes_between_members_as_percent_of_their_mean_size": 37.7}}}, {"quantity": "energy at the step's foot, from the terrace, in eV", "methods_and_checks": ["Plane-wave PAW in the DFT code. Sites and paths were searched on a learned potential that was corrected to each member's first method, and were converged in every semilocal one, while any hybrid's values are single points. The steps lie only four to six rows apart, and wider terraces weren't tried. That, the slab's thinness and its k-mesh can each move a small value by a large part of itself. It is negative where the step's foot binds the adatom more strongly than the terrace does. It wasn't checked against measurements."], "members": [{"member": "a B step (with a triangular microfacet) of Cu(111)", "r²SCAN+rVV10": -0.829, "PBEsol": -0.955, "RPBE": -0.771}, {"member": "a close-packed step of Cu(100)", "r²SCAN+rVV10": -0.663, "PBEsol": -0.702, "RPBE": -0.589}, {"member": "an A step (with a square microfacet) of Cu(111)", "note": "Its own record lists a doubt, and the adatom is only metastable on the surface.", "r²SCAN+rVV10": -0.704, "PBEsol": -0.949, "RPBE": -0.719}], "agreement": {"margin": 0.02, "all methods": {"on_each_member's_sign": {"agree": 3, "disagree": 0}, "on_each_pair's_order": {"agree": 2, "disagree": 0, "too_close_to_tell": 1}}, "PBEsol against r²SCAN+rVV10": {"on_each_member's_sign": {"agree": 3, "disagree": 0}, "on_each_pair's_order": {"agree": 2, "disagree": 0, "too_close_to_tell": 1}, "mean_difference": -0.137, "mean_absolute_difference_as_percent_of_the_mean_size": 18.7, "mean_absolute_difference_in_changes_between_members_as_percent_of_their_mean_size": 124.1}, "RPBE against r²SCAN+rVV10": {"on_each_member's_sign": {"agree": 3, "disagree": 0}, "on_each_pair's_order": {"agree": 3, "disagree": 0}, "mean_difference": 0.039, "mean_absolute_difference_as_percent_of_the_mean_size": 6.7, "mean_absolute_difference_in_changes_between_members_as_percent_of_their_mean_size": 53.6}}}, {"quantity": "adsorption energy at the step's foot, in eV", "methods_and_checks": ["Plane-wave PAW in the DFT code. Sites and paths were searched on a learned potential that was corrected to each member's first method, and were converged in every semilocal one, while any hybrid's values are single points. The steps lie only four to six rows apart, and wider terraces weren't tried. That, the slab's thinness and its k-mesh can each move a small value by a large part of itself. An adsorption energy is from the clean slab and the free atom, and is negative where the atom binds. Against 26 measured adsorption energies of metal atoms, nearly all on metals, r²SCAN+rVV10's median error is 26% (0.53 eV; always guessing the measured median gives 15%), and it binds too strongly in 21. That misses our mark of 10%."], "members": [{"member": "a B step (with a triangular microfacet) of Cu(111)", "r²SCAN+rVV10": -4.259, "PBEsol": -4.911, "RPBE": -3.787}, {"member": "a close-packed step of Cu(100)", "r²SCAN+rVV10": -4.117, "PBEsol": -4.842, "RPBE": -3.686}, {"member": "an A step (with a square microfacet) of Cu(111)", "note": "Its own record lists a doubt, and the adatom is only metastable on the surface.", "r²SCAN+rVV10": -4.152, "PBEsol": -4.87, "RPBE": -3.718}], "agreement": {"margin": 0.02, "all methods": {"on_each_member's_sign": {"agree": 3, "disagree": 0}, "on_each_pair's_order": {"agree": 3, "disagree": 0}}, "PBEsol against r²SCAN+rVV10": {"on_each_member's_sign": {"agree": 3, "disagree": 0}, "on_each_pair's_order": {"agree": 3, "disagree": 0}, "mean_difference": -0.698, "mean_absolute_difference_as_percent_of_the_mean_size": 16.7, "mean_absolute_difference_in_changes_between_members_as_percent_of_their_mean_size": 51.4}, "RPBE against r²SCAN+rVV10": {"on_each_member's_sign": {"agree": 3, "disagree": 0}, "on_each_pair's_order": {"agree": 3, "disagree": 0}, "mean_difference": 0.446, "mean_absolute_difference_as_percent_of_the_mean_size": 10.7, "mean_absolute_difference_in_changes_between_members_as_percent_of_their_mean_size": 28.9}}}]}